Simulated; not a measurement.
{"formula": "KCaCuCl4", "space_group": "P2_1/m", "property": "relaxed structure and formation energy", "method": {"name": "r²SCAN+rVV10", "program": "dft"}, "notes": ["A learned potential took the relaxation's first steps, and DFT finished it. No distortion of lower symmetry was looked for, except any that an order of spins or orbitals brings, so the crystal may be unstable against one.", "The hull is built from a list of measured and predicted phases of these elements, in the same method. Most of those were relaxed by a learned potential and then loosely by DFT, which in a few left the potential's cell as it was.", "In our tests the cohesive energies of 22 transition metals missed by 0.4 eV per atom on average, and a compound carries its elements' errors in proportion.", "A label such as Cl1 counts that element's sites, in the structure's order.", "The formation energy is relative to bcc K, fcc Ca, fcc Cu and Cl₂ molecules.", "Our list of phases has no other structure of this formula, so none was compared.", "r²SCAN binds monovalent Cu in halides too weakly against divalent Cu and the metal, by 0.3 to 0.5 eV for each Cu atom in our tests against measurement. So it makes the real CuCl, CuBr and CuI unstable, and halides with less Cu too stable.", "r²SCAN+rVV10 puts Cu's and Ag's filled d levels too high, so such a compound's gap is typically 1 to 2 eV too narrow, and can close."], "structure": {"cell": {"a": 6.379, "b": 6.727, "c": 8.389, "beta": 108.98}, "sites": [["K", "2e", 0.2306, 0.25, 0.053], ["Ca", "2e", 0.2276, 0.25, 0.5562], ["Cu", "2e", 0.7657, 0.25, 0.6789], ["Cl", "2e", 0.5435, 0.25, 0.4056], ["Cl", "2e", 0.5733, 0.25, 0.861], ["Cl", "4f", 0.0198, 0.5077, 0.7175]], "relaxed_in": "r²SCAN+rVV10", "before_relaxation": {"source": "a calculated one from the Alexandria database", "space_group": "P2_1/m", "cell": {"a": 6.521, "b": 6.943, "c": 8.6, "beta": 108.79}, "sites": [["K", "2e", 0.2443, 0.25, 0.0553], ["Ca", "2e", 0.2215, 0.25, 0.5535], ["Cu", "2e", 0.7686, 0.25, 0.6778], ["Cl", "2e", 0.5349, 0.25, 0.4099], ["Cl", "2e", 0.5625, 0.25, 0.8489], ["Cl", "4f", 0.0151, 0.5042, 0.713]]}}, "values": {"formation_energy_eV_per_atom": -2.019, "energy_above_hull_meV_per_atom": 44, "cohesive_energy_eV_per_atom": 3.81, "band_gap_eV": 3.15, "gap_is_direct": false, "least_direct_gap_eV": 3.22, "density_g_per_cm3": 2.78, "volume_Å3_per_atom": 24.31, "magnetic_order": "none", "dimensions_of_bonding": 3, "is_polar": false, "nearest_neighbours_Å": {"Cu–Cl": 2.25, "Ca–Cl": 2.7, "K–Cl": 2.98}, "neighbours": {"K": "8 Cl at 2.98 to 3.58 Å and 1 Cu at 3.55 Å [1 more Cl at 3.97 Å]", "Ca": "8 Cl (6 at 2.70 to 2.84 and 2 at 3.64 Å) and 2 Cu at 3.25 and 3.42 Å [1 more Cl at 4.13 Å]", "Cu": "4 Cl (1 at 2.25, 1 at 2.27 and 2 at 2.32 Å) [CuCl₄ tetrahedron, angles 97 to 115°]", "Cl1": "1 Cu at 2.27 Å, 3 Ca (1 at 2.70 and 2 at 3.64 Å) and 1 K at 2.98 Å", "Cl2": "1 Cu at 2.25 Å, 1 Ca at 2.78 Å and 3 K (1 at 3.11 and 2 at 3.58 Å)", "Cl3": "1 Cu at 2.32 Å, 2 Ca at 2.79 and 2.84 Å and 2 K at 3.20 and 3.30 Å"}, "lowest_mixture_of_other_formulas": [{"formula": "KCaCl3", "space_group": "Cmcm", "share_of_atoms": 0.714, "formation_energy_eV_per_atom": -2.634, "structure_is_by_analogy": true}, {"formula": "Cu3Cl4", "space_group": "I-42m", "share_of_atoms": 0.25, "formation_energy_eV_per_atom": -0.725, "structure_is_from": "OQMD"}, {"formula": "Cu", "share_of_atoms": 0.036}], "energy_above_that_mixture_meV_per_atom": 44}, "notes_on_the_results": {"notes": ["Through its 8 Cl, Ca shares edges with 4 Ca and 4 Cu, and corners with 2 Ca. Through its 4 Cl, Cu shares edges with 4 Ca. That count leaves out K.", "No moments survive from a start with parallel spins.", "The band gap is indirect, from the zone-boundary point k = (0.5, 0, 0) to Γ. The least direct gap lies at Γ. Here k is in the reciprocal axes of the conventional cell."], "on_the_method": {"known_error": "On compounds with a large volume per atom in our tests, it missed measured formation enthalpies by 0.06 eV per atom and volumes by 1.7% on average. Its competing phases and elements may have used any of our builds. Put on one zero, their energies agreed within 0.13 meV per atom in nine of ten, but about one magnetic run in fifty ended in another state."}}, "run_times": {"relaxation_and_ground_state": ["The learned potential PET-MAD, first guess at the structure, which DFT may not use (14 atoms): 11 s on 4 vCPUs (AMD EPYC).", "r²SCAN+rVV10 single point (14 atoms, 24 k-points, spin-polarised): 21 s on 4 vCPUs (Intel Xeon).", "r²SCAN+rVV10 single point (14 atoms, 120 k-points): 7 s on 16 vCPUs (Intel Xeon).", "r²SCAN+rVV10 relaxation (14 atoms, 24 k-points, 6 steps): 15 s on 16 vCPUs (Intel Xeon).", "r²SCAN+rVV10 single point with band energies, 2 runs (14 atoms, 30 k-points): 7 s (bands at 27 k-points) and 18 s (bands at 86 k-points) on 16 vCPUs (Intel Xeon).", "Together these used 15 vCPU-minutes."]}}